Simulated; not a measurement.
{"material": "amorphous B₂Hf₂O₇ on InAs", "family": "amorphous insulators on silicon, germanium and other cubic channels", "design": {"channel": "InAs", "host": "B", "guest": "Hf", "share": 0.5, "nitrogen": 0}, "what": "one cell of amorphous B₂Hf₂O₇", "formula": "Hf20B20O70", "method": "Quenched from the melt with the learned potential PET-MAD, which also gave the vibrations, and relaxed with its cell in r²SCAN (our DFT code). The gap with vibrations is from one snapshot, so its difference from the gap at rest is noisy. A gap is at Γ. It passes over one filled level for every 20 anions, and up to as many empty ones that are spread over fewer than ten atoms. The optical permittivity is from r²SCAN in VASP.", "check_against_measurements": {"summary": "This method failed its check, against internal photoemission from one group on 12 channels and photoemission from seven groups on silicon. Between channels, a change in the insulator's conduction edge over the channel's valence edge was 0.68 eV off (root mean square), where 0.5 was allowed and predicting no change gives 0.70. A change of insulator was 0.69 eV off for electrons, against 0.64, and 0.87 for holes, against 0.92. Without silica, both were about twice as far off as predicting no change. Against internal photoemission, the conduction edges of insulators other than silica lay 0.5 eV too low on silicon, on average, and 0.5 eV too high on germanium. Barriers for holes were 0.7 eV too high on average, and Al₂O₃'s and HfO₂'s on silicon 0.9 to 2.3 eV too high. Nine of the alloy channels weren't compared, SiGe among them. The channel's gap, which the barrier for electrons subtracts, is unchecked, as are the density, the permittivity and the bonds.", "properties": {}}, "caveats": ["By our own rule, a cell is partly crystallised if its cations' strongest Bragg peak is over half a perfect crystal's. Glassy ones have 0.15 to 0.4 of it, and some lie between.", "The hybrid's gaps of these glasses can miss those of real films by about 2 eV either way. Silica's is 9.9 eV against a measured 8.9 (Afanas'ev and Stesmans, 2000)."], "quench_ps": 14.1, "partly_crystallised": false, "density_g_cm3": 6.034, "optical_permittivity_zz": 3.243, "gap_ev": {"r2scan": 4.918, "hse06": 6.073, "dielectric_dependent_pbe0": 7.418, "dielectric_dependent_pbe0_with_vibrations": 7.029}, "cations": {"B": {"anions_around": 3.15, "median_bond_angstrom": 1.38}, "Hf": {"anions_around": 6.35, "median_bond_angstrom": 2.129}}, "largest_force_left_ev_angstrom": 0.046, "structure_from_learned_potential": {"lattice_angstrom": [[11.222, 0.0, 0.0], [0.0, 11.222, 0.0], [0.0, 0.0, 11.222]], "sites_fractional": [["Hf", 0.2957, 0.7771, 0.7871], ["O", 0.3607, 0.5959, 0.8375], ["O", 0.82, 0.0191, 0.3617], ["Hf", 0.6996, 0.6494, 0.3785], ["B", 0.0622, 0.5058, 0.4151], ["Hf", 0.8427, 0.8899, 0.9327], ["O", 0.0802, 0.6642, 0.1284], ["B", 0.9197, 0.4802, 0.9092], ["B", 0.1, 0.7304, 0.0186], ["O", 0.3124, 0.2337, 0.1746], ["B", 0.0066, 0.2826, 0.4614], ["O", 0.2171, 0.4444, 0.7898], ["O", 0.4186, 0.1435, 0.5701], ["B", 0.1263, 0.8842, 0.2926], ["B", 0.285, 0.7902, 0.399], ["B", 0.6714, 0.3818, 0.5267], ["O", 0.8971, 0.0564, 0.0109], ["O", 0.3976, 0.411, 0.3314], ["B", 0.2785, 0.0719, 0.7585], ["O", 0.5262, 0.1974, 0.9731], ["O", 0.7805, 0.7759, 0.4746], ["O", 0.9425, 0.5309, 0.4424], ["O", 0.5822, 0.7584, 0.2917], ["Hf", 0.6452, 0.2785, 0.0714], ["O", 0.0891, 0.3669, 0.4151], ["O", 0.0462, 0.9396, 0.3614], ["B", 0.7108, 0.7057, 0.8416], ["O", 0.2998, 0.9607, 0.7087], ["O", 0.398, 0.4489, 0.5892], ["O", 0.1717, 0.1233, 0.7457], ["O", 0.7442, 0.4714, 0.4662], ["O", 0.5638, 0.9196, 0.4721], ["O", 0.3873, 0.4037, 0.9135], ["O", 0.7607, 0.7122, 0.955], ["Hf", 0.523, 0.5389, 0.9284], ["Hf", 0.4227, 0.9688, 0.5765], ["O", 0.9432, 0.2035, 0.7594], ["O", 0.491, 0.633, 0.0655], ["O", 0.9767, 0.2451, 0.009], ["O", 0.41, 0.0826, 0.2996], ["B", 0.3378, 0.1739, 0.2817], ["O", 0.2809, 0.2323, 0.3773], ["O", 0.1495, 0.5609, 0.4858], ["O", 0.7576, 0.7901, 0.7644], ["Hf", 0.4174, 0.6246, 0.5652], ["Hf", 0.7917, 0.2819, 0.7726], ["O", 0.0677, 0.5438, 0.6815], ["O", 0.5913, 0.6595, 0.5382], ["Hf", 0.334, 0.1936, 0.9889], ["O", 0.8106, 0.6262, 0.2474], ["B", 0.0843, 0.2939, 0.0438], ["O", 0.3904, 0.8345, 0.1946], ["O", 0.8457, 0.4428, 0.8235], ["B", 0.5146, 0.4219, 0.2863], ["O", 0.6801, 0.9569, 0.941], ["O", 0.0037, 0.9073, 0.6168], ["Hf", 0.6701, 0.8221, 0.5976], ["O", 0.8031, 0.192, 0.1459], ["O", 0.0916, 0.5292, 0.2887], ["O", 0.63, 0.0044, 0.1967], ["O", 0.2001, 0.0525, 0.9779], ["O", 0.4143, 0.0381, 0.0515], ["O", 0.1819, 0.7787, 0.3377], ["B", 0.1057, 0.4942, 0.7859], ["O", 0.127, 0.817, 0.7643], ["O", 0.887, 0.5066, 0.0228], ["O", 0.4027, 0.8723, 0.903], ["O", 0.1567, 0.9187, 0.1819], ["O", 0.5588, 0.5362, 0.3008], ["B", 0.0388, 0.8904, 0.7294], ["Hf", 0.8009, 0.0116, 0.1933], ["Hf", 0.2205, 0.3787, 0.2739], ["Hf", 0.51, 0.9327, 0.2966], ["O", 0.8957, 0.3289, 0.4892], ["O", 0.1692, 0.2728, 0.9593], ["B", 0.8621, 0.1825, 0.03], ["Hf", 0.2861, 0.9131, 0.0567], ["O", 0.1039, 0.3438, 0.1496], ["B", 0.1512, 0.5993, 0.2074], ["O", 0.2117, 0.7576, 0.9805], ["B", 0.1523, 0.5868, 0.6034], ["O", 0.7767, 0.2304, 0.9476], ["O", 0.3264, 0.8955, 0.4414], ["O", 0.4311, 0.7815, 0.6574], ["B", 0.3164, 0.4789, 0.8476], ["Hf", 0.9437, 0.0084, 0.4848], ["O", 0.2682, 0.5669, 0.194], ["B", 0.6737, 0.0424, 0.6881], ["O", 0.9789, 0.9558, 0.8216], ["O", 0.7577, 0.9953, 0.6138], ["O", 0.6185, 0.635, 0.8128], ["O", 0.3588, 0.6879, 0.4061], ["O", 0.3721, 0.1233, 0.8211], ["O", 0.8441, 0.8544, 0.1158], ["O", 0.5833, 0.3333, 0.4603], ["Hf", 0.439, 0.6619, 0.225], ["O", 0.6714, 0.138, 0.7585], ["O", 0.2473, 0.6542, 0.6401], ["O", 0.5695, 0.9672, 0.7054], ["Hf", 0.0507, 0.1217, 0.8739], ["Hf", 0.8748, 0.6644, 0.0937], ["B", 0.8651, 0.4444, 0.4672], ["O", 0.5625, 0.3373, 0.2172], ["O", 0.0414, 0.4934, 0.8874], ["O", 0.697, 0.3547, 0.6378], ["Hf", 0.4152, 0.3025, 0.4967], ["O", 0.6389, 0.428, 0.9901], ["O", 0.9939, 0.7575, 0.9702], ["O", 0.0249, 0.1667, 0.4765], ["Hf", 0.5243, 0.0189, 0.8977]]}, "structure_after_r2scan": {"lattice_angstrom": [[10.993, -0.112, -0.144], [-0.112, 10.773, 0.19], [-0.144, 0.19, 11.406]], "sites_fractional": [["Hf", 0.2958, 0.7782, 0.7901], ["O", 0.3635, 0.6016, 0.8468], ["O", 0.7557, 0.9883, 0.3506], ["Hf", 0.7136, 0.6555, 0.3863], ["B", 0.0649, 0.4856, 0.4197], ["Hf", 0.8461, 0.888, 0.9287], ["O", 0.0728, 0.6759, 0.1407], ["B", 0.9249, 0.4868, 0.9185], ["B", 0.0964, 0.7302, 0.0268], ["O", 0.3253, 0.2355, 0.1672], ["B", 0.9834, 0.2567, 0.4435], ["O", 0.2203, 0.446, 0.7897], ["O", 0.4031, 0.1401, 0.5713], ["B", 0.0934, 0.8765, 0.2716], ["B", 0.2614, 0.7843, 0.3946], ["B", 0.6684, 0.3854, 0.5418], ["O", 0.9129, 0.0556, 0.0074], ["O", 0.4064, 0.4171, 0.3251], ["B", 0.2834, 0.0784, 0.7523], ["O", 0.5402, 0.2056, 0.9668], ["O", 0.7843, 0.7887, 0.495], ["O", 0.9493, 0.5232, 0.4536], ["O", 0.6057, 0.7726, 0.2895], ["Hf", 0.6585, 0.2568, 0.0914], ["O", 0.0734, 0.3434, 0.4008], ["O", 0.9872, 0.912, 0.319], ["B", 0.7121, 0.6985, 0.8414], ["O", 0.3031, 0.9614, 0.7079], ["O", 0.3965, 0.4399, 0.589], ["O", 0.1736, 0.1289, 0.7383], ["O", 0.7456, 0.4759, 0.48], ["O", 0.5488, 0.9156, 0.4716], ["O", 0.3934, 0.4025, 0.9208], ["O", 0.754, 0.7, 0.9565], ["Hf", 0.5331, 0.5407, 0.9447], ["Hf", 0.4013, 0.9615, 0.5592], ["O", 0.9418, 0.2231, 0.7614], ["O", 0.4894, 0.6393, 0.0734], ["O", 0.9883, 0.2568, 0.9953], ["O", 0.4339, 0.0916, 0.3063], ["B", 0.3501, 0.1768, 0.2756], ["O", 0.281, 0.2285, 0.3637], ["O", 0.1615, 0.5243, 0.4981], ["O", 0.7624, 0.788, 0.766], ["Hf", 0.4085, 0.6205, 0.56], ["Hf", 0.7873, 0.2931, 0.7862], ["O", 0.0602, 0.5365, 0.6823], ["O", 0.587, 0.6542, 0.5316], ["Hf", 0.3479, 0.2042, 0.9851], ["O", 0.8263, 0.6279, 0.263], ["B", 0.0983, 0.3088, 0.028], ["O", 0.4072, 0.8543, 0.205], ["O", 0.8412, 0.4614, 0.835], ["B", 0.5285, 0.4229, 0.2862], ["O", 0.6827, 0.9513, 0.9296], ["O", 0.9968, 0.9041, 0.6112], ["Hf", 0.6475, 0.8136, 0.6113], ["O", 0.8452, 0.1971, 0.1512], ["O", 0.0957, 0.5309, 0.3014], ["O", 0.6544, 0.0507, 0.1608], ["O", 0.2044, 0.0532, 0.9743], ["O", 0.4258, 0.0408, 0.0467], ["O", 0.1582, 0.7581, 0.3211], ["B", 0.1049, 0.4928, 0.7881], ["O", 0.1225, 0.8126, 0.7644], ["O", 0.8998, 0.5007, 0.0331], ["O", 0.4026, 0.8728, 0.9054], ["O", 0.1512, 0.9262, 0.1805], ["O", 0.5764, 0.5413, 0.3014], ["B", 0.0341, 0.8891, 0.7246], ["Hf", 0.8334, 0.0096, 0.1948], ["Hf", 0.2211, 0.388, 0.2648], ["Hf", 0.5617, 0.9578, 0.29], ["O", 0.8826, 0.3128, 0.4891], ["O", 0.182, 0.2818, 0.9486], ["B", 0.8809, 0.1878, 0.0302], ["Hf", 0.2928, 0.9145, 0.06], ["O", 0.1188, 0.365, 0.1293], ["B", 0.1524, 0.6336, 0.2387], ["O", 0.2099, 0.7563, 0.9882], ["B", 0.1516, 0.5713, 0.6068], ["O", 0.78, 0.2287, 0.9575], ["O", 0.2702, 0.8903, 0.4507], ["O", 0.4371, 0.7779, 0.6547], ["B", 0.3197, 0.4807, 0.8526], ["Hf", 0.8909, 0.9654, 0.4815], ["O", 0.269, 0.5908, 0.2089], ["B", 0.6684, 0.045, 0.6829], ["O", 0.9765, 0.9593, 0.8105], ["O", 0.7504, 0.0016, 0.6055], ["O", 0.6144, 0.6294, 0.807], ["O", 0.3515, 0.6947, 0.4032], ["O", 0.3765, 0.1319, 0.8179], ["O", 0.8367, 0.8516, 0.1115], ["O", 0.5888, 0.3214, 0.4737], ["Hf", 0.4477, 0.6739, 0.2305], ["O", 0.6717, 0.1382, 0.7569], ["O", 0.2434, 0.6523, 0.6392], ["O", 0.5647, 0.9661, 0.6985], ["Hf", 0.0569, 0.1281, 0.867], ["Hf", 0.8728, 0.6589, 0.1027], ["B", 0.8642, 0.4367, 0.4755], ["O", 0.5786, 0.33, 0.2313], ["O", 0.0482, 0.4973, 0.8917], ["O", 0.6865, 0.3734, 0.6559], ["Hf", 0.4136, 0.2991, 0.4904], ["O", 0.643, 0.4272, 0.0199], ["O", 0.989, 0.754, 0.9708], ["O", 0.9794, 0.1324, 0.4413], ["Hf", 0.5288, 0.0256, 0.8914]]}, "run_times": ["r²SCAN and HSE06 on the channel's crystal in our DFT code (8 atoms): 52 s on 16 vCPUs (AMD EPYC).", "melt, quench and vibrations of the glass with PET-MAD, 6 runs (110 atoms): 899 to 1,088 s each on 4 vCPUs (Intel Xeon).", "r²SCAN relaxation of the glass in our DFT code, 6 runs (110 atoms): 247 to 1,365 s each on 16 vCPUs (AMD EPYC, Intel Xeon).", "levels of the glass in our DFT code, once with HSE06 and twice with dielectric-dependent PBE0, 6 runs (110 atoms): 320 to 625 s each on 16 vCPUs (AMD EPYC, Intel Xeon).", "melt and quench of the insulator on the channel with PET-MAD, 10 runs (265 atoms): 1,028 to 1,504 s each on 16 vCPUs (AMD EPYC).", "r²SCAN relaxation of the stack in our DFT code, 10 runs (265 atoms): 371 to 854 s each on 16 vCPUs (AMD EPYC, Intel Xeon)."]}